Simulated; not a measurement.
{"formula": "CoAl", "space_group": "Pm-3m", "property": "dilute substitutional solute", "of": {"solute": "Mn"}, "method": {"name": "r²SCAN supercell, relaxed in a fixed cell and corrected for its strain", "program": "dft", "known_error": "In pure non-magnetic metals, plain r²SCAN missed 22 measured heats of solution by 0.13 eV on average and up to 0.5, 32 changes of volume by 0.6 Å³ and up to 3.8, with transition metals' the worst, and 18 bindings with a vacancy by 0.07 eV and up to 0.2, and all three heats at saturation were 0.3 to 0.7 eV too high; no compound was checked; no magnet was checked in this functional."}, "notes": ["One atom of Mn took the place of one of Al or Co in an antiferromagnetic supercell of 64 atoms that repeats every 9.8 Å, and the atoms were relaxed in the fixed cell. Each of two unlike sites was calculated.", "The remaining notes are on the crystal's structure and ground state.", "r²SCAN can give a metal moments that are too large, or that the real one lacks, and can choose the wrong order."], "caution": "The crystal's structure or ground state is in some doubt; see the notes after the results.", "structure": {"cell": {"a": 2.834}, "sites": [["Co", "1a", 0, 0, 0], ["Al", "1b", 0.5, 0.5, 0.5]], "relaxed_in": "r²SCAN", "starting_structure": "a calculated one from the Materials Project"}, "values": {"replaces": "Al", "heat_of_solution_from_its_element_eV": 0.02, "chemical_potential_of_the_replaced_atom_for_that_heat_from_its_element_eV": -1.07, "heat_of_solution_at_saturation_eV": 0.39, "change_of_volume_Å3_per_solute_atom": 0.9, "solute_moment_μB": 3.4}, "ground_state": {"method": "r²SCAN", "program": "dft", "energy_above_hull_meV_per_atom": 0, "magnetic_order": "antiferromagnetic"}, "notes_on_the_results": {"notes": ["Its heat of solution on Al is 0.02 eV, counted from antiferromagnetic δ-Mn (space group Im-3m, lower in r²SCAN than its usual form). That is for the growth of the host that favours the solute most, with a chemical potential, counted from the element at 0 K, of −1.07 eV for Al, in equilibrium with elemental Co. The heat would be 0.05 eV on Co, in the growth that favours each. So those differences needn't be site preferences. The Mn prefers the site of Al to that of Co by 0.87 eV where the host is grown poorest in Al, and the site of Co to that of Al by 0.81 eV where it is poorest in Co. At saturation the heat on Al is 0.39 eV, with chemical potentials, counted from the elements at 0 K, of −0.30 eV for Mn and −1.00 eV for Al, in equilibrium with solid MnCo₂ from our own calculations and solid Mn₂Co from our own calculations. That heat depends on how stable solid MnCo₂ and solid Mn₂Co really are, for which only a predicted structure was used. The higher the heat at saturation, the less dissolves.", "With the Mn on Al, relaxing moves the nearest atoms: 8 Co by 0.02 Å outwards; 6 Al by 0.01 Å inwards. The Mn stays on the site, and as nearest neighbours has 8 Co at 2.47 Å and 6 Al at 2.79 to 2.87 Å. By the cell's stress and the host's bulk modulus, each atom of Mn would swell the crystal by 0.9 Å³, or 8% of a mean atom's volume. The Mn has a moment of 3.42 μB. A real solute's may fluctuate or be screened, which this calculation can't show, and its size and heat depend on it. The cell has a net moment of 4.55 μB, along the solute's.", "On Co the Mn would change the volume by +5.0 Å³, has a moment of 2.97 μB, and has 8 Al at 2.52 Å and 6 Co at 2.77 to 2.87 Å.", "No site between the atoms was calculated. Each cell was relaxed again after the Mn had been pushed 0.3 Å off its place, so that no symmetry could hold it. That gained no more than 0.02 eV. A lower form may still have been missed. Zero-point motion and the entropy of vibrations are left out.", "The remaining notes are on the crystal's structure and ground state.", "In its magnetic order, a distortion strains the crystal by up to 1.7%, which is averaged out in the structure that is given."]}, "run_times": {"this_property": ["Choice of a supercell: 4 s on 16 vCPUs (AMD EPYC).", "r²SCAN single point, 3 runs (4 atoms, 3,072 k-points, spin-polarised): 14 to 16 s each on 4 vCPUs (AMD EPYC), summing to 46 s.", "r²SCAN single point, 6 runs (64 atoms, spin-polarised): from 35 s (3×3×3 k-mesh) to 3.3 min (192 k-points) on 16 vCPUs (AMD EPYC), summing to 7.5 min.", "r²SCAN relaxation in a fixed cell, 6 runs (64 atoms, 3×3×3 k-mesh, spin-polarised): from 43 s (3 steps) to 3.2 min (6 steps) on 16 vCPUs (AMD EPYC), summing to 9.1 min.", "Together these used 4.5 vCPU-hours.", "Its runs, timed or not, include those on the perfect crystal, but not any shared ones behind its elements' energies and its competing phases."]}}